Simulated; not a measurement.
{"formula": "AsTe", "space_group": "C2", "property": "relaxed structure and formation energy", "method": {"name": "r²SCAN+rVV10", "program": "dft", "known_error": "On layered crystals in our tests, it missed measured formation enthalpies by 0.08 eV per atom and volumes by 1.9% on average. Its competing phases and elements may have used any of our builds. Put on one zero, their energies agreed within 0.13 meV per atom in nine of ten, but about one magnetic run in fifty ended in another state."}, "notes": ["The values with spin–orbit coupling rest on a further run, with no atom moved. All the others leave it out.", "The hull is built from a list of measured and predicted phases of these elements, in the same method. Most of those were relaxed by a learned potential and then loosely by DFT, which in a few left the potential's cell as it was.", "The formation energy is relative to grey As and trigonal Te.", "Without spin–orbit coupling, a narrow gap in r²SCAN+rVV10 of a compound of Sb, Te, Hg or Tl can be too wide as well as too narrow."], "caution": "Some of these results are doubtful; see the notes after them.", "values": {"formation_energy_eV_per_atom": 0.092, "energy_above_hull_meV_per_atom": 98, "cohesive_energy_eV_per_atom": 2.69, "band_gap_eV": 0.69, "gap_is_direct": false, "least_direct_gap_eV": 0.98, "density_g_per_cm3": 5.25, "volume_Å3_per_atom": 32.0, "magnetic_order": "none", "formation_energy_with_spin_orbit_eV_per_atom": 0.092, "band_gap_with_spin_orbit_eV": 0.67, "least_direct_gap_with_spin_orbit_eV": 0.85, "dimensions_of_bonding": 2, "is_polar": true, "nearest_neighbours_Å": {"As–As": 2.48, "As–Te": 2.63}, "neighbours": {"As": "1 As at 2.48 Å and 2 Te at 2.63 and 2.65 Å", "Te": "2 As at 2.63 and 2.65 Å (89° apart)"}, "lowest_mixture_of_other_formulas": [{"formula": "As2Te3", "space_group": "C2/m", "share_of_atoms": 0.833, "formation_energy_eV_per_atom": -0.007, "structure_is_from": "the Materials Project"}, {"formula": "As", "share_of_atoms": 0.167}], "energy_above_that_mixture_meV_per_atom": 98}, "structure": {"cell": {"a": 7.685, "b": 5.753, "c": 5.791, "beta": 90.57}, "sites": [["As", "4c", 0.1308, 0, 0.3764], ["Te", "4c", 0.1741, 0.4404, 0.2533]], "relaxed_in": "r²SCAN+rVV10", "before_relaxation": {"source": "a calculated one from the Alexandria database", "space_group": "P1", "cell": {"a": 4.975, "b": 5.017, "c": 6.256, "alpha": 85.71, "beta": 75.97, "gamma": 71.02}, "sites": [["As", "1a", 0, 0, 0], ["As", "1a", 0.3284, 0.2541, 0.7623], ["Te", "1a", 0.4709, 0.3983, 0.1068], ["Te", "1a", 0.9714, 0.748, 0.6542]]}}, "notes_on_the_results": {"notes": ["DFT reaches this structure both by itself and after a learned potential has taken the relaxation's first steps. No distortion of lower symmetry was looked for, except any that an order of spins or orbitals brings, so the crystal may be unstable against one.", "With a gap as narrow as this crystal's, r²SCAN+rVV10 can put the wrong valley lowest, as it does in Ge.", "The crystal's relaxation began in space group P1 with 4 atoms in the primitive cell, and ended within 0.03 Å of the higher symmetry of space group C2.", "The strongest bonds, judged by their lengths, form layers, and the shortest contact between those is Te–Te at 3.95 Å.", "Another structure of this formula, one built by analogy with a form of SbTe, in space group P-3m1, lies 61 meV per atom below the crystal. That structure has a formation energy of 0.031 eV per atom and 26.7 Å³ per atom, and is listed with 12 atoms in its primitive cell. On its own mesh of k-points, that structure's gap is zero in r²SCAN+rVV10.", "No moments survive from a start with parallel spins.", "The band gap is indirect, from the zone-boundary point k = (1, 0, −0.5) to a point near k = (0.25, 0.01, 0.34). The least direct gap lies at a point near k = (0.27, 0.02, 0.31). Here k is in the reciprocal axes of the conventional cell."]}, "run_times": {"relaxation_and_ground_state": ["The learned potential PET-MAD, first guess at the structure, which DFT may not use (4 atoms): 12 s on 4 vCPUs (AMD EPYC).", "r²SCAN+rVV10 single point, 3 runs (4 atoms): from 10 s (90 k-points) to 18 s (75 k-points, spin-polarised) on 4 vCPUs (AMD EPYC), summing to 43 s.", "r²SCAN+rVV10 relaxation, 3 runs (4 atoms): from 18 s (72 k-points, 7 steps) to 46 s (75 k-points, 18 steps) on 4 vCPUs (AMD EPYC), summing to 89 s.", "r²SCAN+rVV10 relaxation, 3 runs (4 atoms): from 21 s (144 k-points, 14 steps) to 31 s (320 k-points, 10 steps) on 16 vCPUs (AMD EPYC), summing to 73 s.", "r²SCAN+rVV10 single point with band energies (4 atoms, 210 k-points, bands at 491 k-points): 13 s on 16 vCPUs (AMD EPYC).", "r²SCAN+rVV10 single point with band energies, 2 runs (4 atoms, 210 k-points): 22 s (bands at 128 k-points) and 22 s (bands at 75 k-points) on 4 vCPUs (AMD EPYC).", "r²SCAN+rVV10+SOC single point with band energies (4 atoms, 90 k-points, bands at 16 k-points): 9 s on 16 vCPUs (AMD EPYC).", "Together these used 38 vCPU-minutes."]}}